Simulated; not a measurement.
{"material": "amorphous C₃₅Si₃₁H₁₈N₁₆ at 2.638 g/cm³", "nominal_atomic_percent": {"C": 35.0, "H": 18.0, "N": 16.0, "Si": 31.0}, "how_its_cells_were_made": "Learned potentials (NEPs) cooled 6 melts of about 114 atoms (starting temperature 3900 to 4000 K) at 8.6 to 35 K/ps, at the stated density. Of several coolings of each, the amorphous one of lowest energy was annealed by the learned potential PET-MAD. The amorphous ones were 6 from NEP89. VASP, in r²SCAN+rVV10 without spin, then relaxed each glass's atoms at 0 K. Springs hindered gas molecules from forming while it was hot. The density is an input. So fast a quench leaves far more dangling bonds than a real film has, and the composition may really crystallise or unmix.", "cell": "Number 5 of 6. One cell's values scatter about the glass's.", "atoms_in_the_cell": {"C": 41, "H": 22, "N": 18, "Si": 36}, "structure": {"method": "A learned potential's quench, last relaxed in r²SCAN+rVV10 by our DFT code.", "cubic_cell_side_angstrom": 10.382, "positions_angstrom": {"C": [[9.04, 6.31, 1.31], [8.83, 9.65, 4.89], [0.64, 3.18, 9.89], [8.18, 3.29, 1.41], [1.69, 8.47, 9.32], [3.93, 6.88, 2.91], [5.19, 0.01, 0.95], [7.86, 6.04, 9.06], [2.69, 9.16, 6.6], [9.84, 0.19, 4.76], [5.55, 8.78, 3.79], [6.43, 0.65, 0.54], [0.14, 4.88, 3.49], [4.4, 7.77, 3.82], [3.44, 10.05, 5.84], [1.81, 5.57, 8.82], [9.05, 2.5, 2.43], [8.12, 9.2, 3.7], [0.27, 3.79, 6.76], [6.39, 4.42, 3.77], [6.25, 3.51, 8.73], [1.36, 6.79, 1.31], [0.99, 9.58, 9.18], [10.25, 7.25, 1.03], [0.15, 7.01, 6.8], [9.34, 5.19, 4.47], [0.64, 1.87, 9.65], [0.66, 3.93, 0.78], [3.2, 3.28, 7.82], [8.49, 9.85, 2.55], [3.83, 5.27, 5.75], [8.92, 4.83, 9.15], [7.0, 8.15, 3.78], [6.92, 5.27, 6.26], [1.4, 5.44, 4.23], [4.89, 1.26, 8.77], [1.48, 1.11, 6.21], [3.02, 7.8, 7.01], [0.08, 0.92, 5.82], [2.67, 0.79, 5.41], [5.55, 7.83, 6.26]], "H": [[9.57, 7.0, 7.31], [8.26, 6.88, 8.48], [1.65, 9.43, 6.74], [1.6, 8.78, 4.45], [5.76, 2.09, 3.28], [9.04, 9.79, 7.56], [2.85, 2.37, 0.95], [10.07, 8.17, 1.58], [10.19, 7.52, 10.35], [0.45, 9.73, 8.24], [1.61, 0.83, 7.28], [0.63, 1.64, 8.59], [0.12, 7.83, 6.07], [8.77, 6.3, 2.37], [7.88, 2.61, 0.58], [3.94, 0.75, 8.91], [8.57, 9.22, 5.85], [4.26, 0.53, 0.67], [7.05, 7.5, 2.9], [8.95, 6.18, 4.2], [8.57, 2.52, 3.42], [10.35, 5.52, 2.65]], "N": [[3.33, 0.29, 2.85], [5.35, 8.95, 8.72], [6.96, 8.32, 0.49], [4.15, 7.57, 0.32], [9.0, 10.35, 10.12], [5.33, 3.02, 1.27], [6.29, 0.22, 6.33], [5.37, 2.79, 5.99], [5.92, 1.2, 3.76], [8.71, 1.91, 8.03], [3.38, 3.2, 3.38], [0.66, 0.01, 1.69], [1.55, 8.46, 3.49], [8.04, 2.58, 5.44], [4.81, 5.97, 8.35], [3.45, 4.92, 0.99], [6.22, 5.68, 1.16], [1.02, 1.93, 3.36]], "Si": [[1.88, 5.31, 0.36], [4.72, 7.63, 7.84], [6.41, 5.29, 8.13], [5.36, 8.75, 0.05], [2.0, 6.83, 3.11], [6.75, 6.89, 5.35], [9.42, 2.32, 6.46], [5.23, 9.49, 5.54], [6.5, 1.66, 5.36], [5.74, 2.23, 10.15], [0.24, 5.43, 5.76], [4.57, 6.21, 1.3], [6.11, 0.02, 8.1], [2.73, 4.23, 4.66], [7.82, 4.25, 4.91], [4.85, 2.69, 7.65], [5.05, 10.35, 2.87], [9.29, 4.6, 0.62], [3.39, 5.02, 7.8], [9.94, 0.76, 2.88], [0.32, 3.27, 2.57], [0.3, 0.3, 0.07], [7.46, 6.68, 0.43], [6.53, 4.11, 1.98], [2.01, 2.97, 6.49], [0.36, 4.41, 8.5], [3.69, 3.36, 1.66], [2.49, 8.12, 0.55], [2.07, 9.6, 2.26], [8.37, 0.27, 8.55], [3.95, 7.06, 5.52], [5.43, 4.42, 5.32], [8.0, 3.3, 8.65], [1.58, 7.19, 8.01], [2.64, 1.63, 3.74], [7.82, 9.82, 0.88]]}}, "density": {"method": "It's an input.", "g_per_cm3": 2.64}, "pressure": {"method": "The static pressure at that density, in r²SCAN+rVV10 by our DFT code.", "known_error": "It was within 1.5 GPa of VASP's in 19 films. It depends on the quench, and isn't a prediction of a deposited film's stress.", "gpa": 3.0}, "thermal_conductivity": {"method": "Calculated by the harmonic theory of Allen and Feldman, in r²SCAN+rVV10 without spin, by our plane-wave PAW DFT code. That relaxed the cell's atoms again at its volume, to 0.003 eV/Å, and found its force constants by perturbation theory, at 500 eV and the k-point (¼, ¼, ¼). They were interpolated to 4×4×4 wavevectors. The long-ranged forces of the Born charges are left out in this cell, where the filled and empty levels at that k-point, which may be a defect's, lie within 0.5 eV, and the levels there are smeared by 0.05 eV. A mode's diffusivity sums its couplings to the others by the heat flux, and we gave that sum's delta function a Gaussian's standard deviation of 1.9 meV, which is four spacings of the lower half of the modes. The modes have Bose–Einstein statistics, and the structure is frozen at every temperature. Anharmonicity, the long free paths of sound waves, any electrons' heat and a film's interfaces are left out.", "known_error": "It failed its check, and can read far too low. For 17 films of silicon nitride, silicon and carbon at room temperature, it gave a median 0.7 of the measured value, and 0.4 to 1.0 for eight in ten. It told them apart no better than one constant does. Hydrogenated silicon came out at a third of the measured value, and a bulk diamond-like carbon at under a tenth. Three carbon films read 0.8 to 1.5 at room temperature, and 0.4 to 0.9 at 100 K.", "cautions": ["Some of these results are doubtful; see the notes after them."], "at_300_k_w_per_m_k": 1.17, "along_x_y_and_z_at_300_k_w_per_m_k": [1.16, 1.21, 1.12], "by_temperature_w_per_m_k": {"100 K": 0.463, "150 K": 0.731, "200 K": 0.927, "250 K": 1.07, "300 K": 1.17, "400 K": 1.29, "500 K": 1.36, "600 K": 1.41}, "notes_on_the_results": {"cautions": ["In this cell, halving or doubling the Gaussian changes the value at 100 K by 22%."]}}, "run_times": ["r²SCAN+rVV10 relaxation, perturbation theory and Allen–Feldman sums in our DFT code (117 atoms): 506 s on 16 vCPUs (AMD EPYC)."]}